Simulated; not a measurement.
{"formula": "Rb5LiO2Se", "space_group": "P4/mmm", "property": "band gap", "method": {"name": "HSE06, without phonons or spin–orbit coupling, but for the values that name the coupling", "program": "dft", "known_error": "In our tests on 150 semiconductors to which it gave 1 to 4 eV, HSE06 missed the measured gap by 0.3 eV on average, and was up to about 1 eV too narrow in ionic ones."}, "values": {"band_gap_eV": 2.05, "gap_type": "indirect, but nearly direct", "valence_top_at": "Z", "conduction_bottom_at": "Γ", "least_direct_gap_eV": 2.07, "least_direct_gap_at": "Γ", "band_gap_with_spin_orbit_eV": 2.05}, "structure": {"cell": {"a": 5.435, "c": 9.293}, "sites": [["Rb", "1a", 0, 0, 0], ["Rb", "4i", 0, 0.5, 0.2508], ["Li", "1b", 0, 0, 0.5], ["O", "2g", 0, 0, 0.3101], ["Se", "1c", 0.5, 0.5, 0]], "relaxed_in": "r²SCAN+rVV10", "starting_structure": "a calculated one from the Alexandria database"}, "ground_state": {"method": "r²SCAN+rVV10", "program": "dft", "energy_above_hull_meV_per_atom": 34, "band_gap_eV": 1.1, "magnetic_order": "none"}, "notes_on_the_results": {"notes": ["Spin–orbit coupling doesn't change the gap in r²SCAN on this structure, and so is taken not to change HSE06's."]}, "run_times": {"this_property": ["HSE06 single point with band energies (9 atoms, 75 k-points, bands at 3 k-points): 25 s on 16 vCPUs (Intel Xeon).", "r²SCAN single point, 2 runs (9 atoms): 8 s (36 k-points) and 11 s (150 k-points) on 4 vCPUs (Intel Xeon).", "r²SCAN single point with band energies, 2 runs (9 atoms, 36 k-points): 9 s (bands at 13 k-points) and 16 s (bands at 44 k-points) on 4 vCPUs (Intel Xeon).", "r²SCAN+SOC single point with band energies (9 atoms, 36 k-points, with a search for the band edges over many further k-points): 6 s on 16 vCPUs (Intel Xeon).", "Together these used 11 vCPU-minutes.", "Of these, the runs added for a study of the band edges with spin–orbit coupling (methods run: r²SCAN, r²SCAN+SOC) used 4.5 vCPU-minutes.", "A calculation may also rest on runs that weren't added for it."]}}